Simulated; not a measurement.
{"formula": "YFe4Al8", "space_group": "I4/mmm", "property": "orbital make-up of the electronic states", "method": {"name": "r²SCAN, with Löwdin's projections of the states", "program": "our DFT code", "known_error": "In our tests on 61 crystals, our DFT code and VASP agreed within 0.05 eV on a centre and 1 point on a share nine times in ten, but another choice of orbitals often changes a share by 10 to 60% of itself, and typically moves a centre by 0.1 eV, or by 0.3 for an early metal's d and 0.7 for a metal's p."}, "notes": ["Our DFT code projects the states on free atoms' orbitals, made orthogonal by Löwdin's method, and our own script averages over energy, so counts and shares are approximate.", "A shell's centre is the mean energy of the middle 80% of its filled states, over all its element's atoms, and its marks are the means around their 10% and 90% points. Its count includes its share of the bonds, so a formally empty shell has one too.", "Energies are from the Fermi level, and states are counted down to −12 eV, or −17 for Y 4d and Al 3p. A shell may have gaps between its marks, so its centre is a mean and needn't be a level. Weight in a distant band can pull a mark far out, and the centre too.", "Densities of states are of both spins, and are converged to about 5%, except beside narrow peaks and in dips. Those at the Fermi level are averaged over about 0.1 eV, so beside a steep edge they take in its tail.", "The rest of the states lies in shells that aren't named, such as most elements' outer s, or in no orbital, as between the atoms. Most metals' empty p shells aren't projected on, so their neighbours' counts and shares take in part of that weight.", "The d shell of Y is wide enough to take in part of the neighbours' states, so its weight in the filled states and at the Fermi level can be too high.", "The remaining notes are on the crystal's structure and ground state.", "r²SCAN can give a metal moments that are too large, or that the real one lacks, and can choose the wrong order."], "values": {"filled_shells": {"Y 4d": {"electrons_per_atom": 2.4, "centre_eV": -2.55, "lower_mark_eV": -6.2, "upper_mark_eV": -0.5}, "Fe 3d": {"electrons_per_atom": 6.9, "centre_eV": -2.28, "lower_mark_eV": -4.2, "upper_mark_eV": -0.7}, "Al 3p": {"electrons_per_atom": 2.3, "centre_eV": -3.82, "lower_mark_eV": -7.9, "upper_mark_eV": -1.0}}, "states_at_the_fermi_level_per_eV_per_atom": 0.48, "mean_states_per_eV_per_atom_in_ranges_from_the_fermi_level": {"−1.5 to 0 eV": 0.61, "−0.3 to 0 eV": 0.49, "0 to 0.3 eV": 0.49, "0 to 1.5 eV": 0.45}, "shares_at_the_fermi_level_percent": {"Fe 3d": 58, "Al 3p": 24, "Y 4d": 8, "the rest": 10}, "states_at_the_fermi_level_per_eV_per_atom_of_its_element": {"Y 4d": 0.53, "Fe 3d": 0.9, "Al 3p": 0.19}}, "structure": {"cell": {"a": 8.719, "c": 4.997}, "sites": [["Y", "2a", 0, 0, 0], ["Fe", "8f", 0.25, 0.25, 0.25], ["Al", "8i", 0.3416, 0, 0], ["Al", "8j", 0.2775, 0.5, 0]], "relaxed_in": "r²SCAN", "starting_structure": "a calculated one from the Materials Project"}, "ground_state": {"method": "r²SCAN", "program": "our DFT code", "energy_above_hull_meV_per_atom": 0, "magnetic_order": "ferromagnetic"}, "notes_on_the_results": {"notes": ["Within 1.5 eV of the Fermi level the density of states, per eV and atom and averaged over about 0.1 eV, is highest (0.83) at −1.35 eV. Within 1.5 eV of the Fermi level it is lowest (0.38) at +0.50 eV."]}, "run_times": {"this_property": ["Our DFT code, r²SCAN single point with density of states (13 atoms, 8×8×8 k-mesh, 15×15×15 k-mesh for the density of states, spin-polarised): 45 s on 16 vCPUs (AMD EPYC)."]}}